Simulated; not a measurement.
{"formula": "TiV15O24", "space_group": "P1", "property": "magnetic ground state among collinear orders", "method": {"name": "r²SCAN+U (U = 1.4 eV on Ti and 1 eV on V)", "program": "dft", "known_error": "On oxides and halides with a U in our tests, it told rightly whether a magnet has a net moment or is an antiferromagnet in 158 of 184, missed measured ordered moments by 0.3 μB on average, and gave an order to 10 of 11 that really have none. Its competing phases and elements may have used one too. Put on one zero, their energies agreed within 0.13 meV per atom in nine of ten, but about one magnetic run in fifty ended in another state."}, "notes": ["The moments are spins alone, and a site's is that within a sphere whose radius is about 0.4 of its atom's shortest bond.", "A label such as V1 counts that element's sites, in the structure's order.", "In our tests on oxides, the gap in r²SCAN with a U missed measured ones by 0.5 eV on average, and was about as often too wide as too narrow."], "caution": "Some of these results are doubtful; see the notes after them.", "structure": {"cell": {"a": 5.462, "b": 8.994, "c": 8.998, "alpha": 68, "beta": 84.25, "gamma": 84.41}, "sites": [["Ti", "1a", 0.0021, 0.0034, 0.0002], ["V", "1a", 0.0042, 0.5036, 0.504], ["V", "1a", 0.0092, 0.2542, 0.2535], ["V", "1a", 0.0162, 0.7558, 0.7542], ["V", "1a", 0.407, 0.1078, 0.1012], ["V", "1a", 0.4026, 0.8511, 0.8496], ["V", "1a", 0.404, 0.3541, 0.353], ["V", "1a", 0.4023, 0.5995, 0.6045], ["V", "1a", 0.5065, 0.2521, 0.7523], ["V", "1a", 0.507, 0.5069, 0.0026], ["V", "1a", 0.5068, 0.7543, 0.255], ["V", "1a", 0.512, 0.0033, 0.5035], ["V", "1a", 0.901, 0.6018, 0.1043], ["V", "1a", 0.9066, 0.0989, 0.6008], ["V", "1a", 0.9059, 0.3557, 0.853], ["V", "1a", 0.9066, 0.8521, 0.3556], ["O", "1a", 0.047, 0.8076, 0.9624], ["O", "1a", 0.0537, 0.2032, 0.0574], ["O", "1a", 0.0531, 0.3, 0.4545], ["O", "1a", 0.0583, 0.7037, 0.5556], ["O", "1a", 0.1964, 0.393, 0.7085], ["O", "1a", 0.207, 0.4614, 0.1461], ["O", "1a", 0.2092, 0.9605, 0.6453], ["O", "1a", 0.2081, 0.9, 0.2064], ["O", "1a", 0.3534, 0.0549, 0.9033], ["O", "1a", 0.3563, 0.5489, 0.4038], ["O", "1a", 0.3658, 0.6453, 0.8035], ["O", "1a", 0.3615, 0.1525, 0.3033], ["O", "1a", 0.5513, 0.3024, 0.954], ["O", "1a", 0.5573, 0.2082, 0.5556], ["O", "1a", 0.5588, 0.8022, 0.4526], ["O", "1a", 0.5551, 0.7071, 0.0583], ["O", "1a", 0.7065, 0.3978, 0.2076], ["O", "1a", 0.7025, 0.455, 0.6485], ["O", "1a", 0.7085, 0.9009, 0.7054], ["O", "1a", 0.7138, 0.9615, 0.1436], ["O", "1a", 0.859, 0.6497, 0.3062], ["O", "1a", 0.8597, 0.0501, 0.3983], ["O", "1a", 0.8559, 0.5502, 0.9027], ["O", "1a", 0.8635, 0.145, 0.812]], "relaxed_in": "r²SCAN+U (U = 1.4 eV on Ti and 1 eV on V)", "starting_structure": "a calculated one from the Materials Project"}, "values": {"magnetic_order": "ferrimagnetic", "kind_of_order_is_decided_in_this_method": false, "net_moment_μB_per_formula_unit": 5.0, "magnetisation_T": 0.14, "site_moments_μB": {"V1": 1.48, "V2": 1.51, "V3": -1.7, "V4": 1.48, "V5": -1.72, "V6": 1.5, "V7": -1.5, "V8": 1.48, "V9": 1.47, "V10": 1.47, "V11": -1.53, "V12": 1.52, "V13": -1.53, "V14": 1.47, "V15": -1.47, "O17": -0.04}, "list_of_orders": [{"order": "spins opposed in none of the V3–V5 pairs at 2.73 Å, none of the V1–V7 pairs at 2.78 Å, none of the V5–V9 pairs at 2.87 Å, none of the V12–V2 pairs at 2.90 Å, all of the V2–V4 pairs at 2.92 Å, none of the V4–V8 pairs at 2.94 Å, none of the V10–V11 pairs at 3.69 Å, none of the V6–V7 pairs at 3.70 Å and none of the V11–V2 pairs at 3.71 Å", "energy_meV_per_magnetic_atom": -6.2}, {"order": "spins opposed in none of the V3–V5 pairs at 2.73 Å, all of the V1–V7 pairs at 2.78 Å, none of the V5–V9 pairs at 2.87 Å, none of the V12–V2 pairs at 2.90 Å, all of the V2–V4 pairs at 2.92 Å, none of the V4–V8 pairs at 2.94 Å, all of the V10–V11 pairs at 3.69 Å, all of the V6–V7 pairs at 3.70 Å and all of the V11–V2 pairs at 3.71 Å", "energy_meV_per_magnetic_atom": -4.6}, {"order": "spins opposed in none of the V3–V5 pairs at 2.73 Å, none of the V1–V7 pairs at 2.78 Å, none of the V5–V9 pairs at 2.87 Å, all of the V12–V2 pairs at 2.90 Å, none of the V2–V4 pairs at 2.92 Å, none of the V4–V8 pairs at 2.94 Å, none of the V10–V11 pairs at 3.69 Å, all of the V6–V7 pairs at 3.70 Å and all of the V11–V2 pairs at 3.71 Å", "energy_meV_per_magnetic_atom": -4.4}, {"order": "parallel spins", "energy_meV_per_magnetic_atom": 0}, {"order": "the ground state's order (spins opposed in none of the V3–V5 pairs at 2.73 Å, all of the V1–V7 pairs at 2.78 Å, all of the V5–V9 pairs at 2.87 Å, none of the V12–V2 pairs at 2.90 Å, none of the V2–V4 pairs at 2.92 Å, none of the V4–V8 pairs at 2.94 Å, all of the V10–V11 pairs at 3.69 Å, all of the V6–V7 pairs at 3.70 Å and all of the V11–V2 pairs at 3.71 Å)", "energy_meV_per_magnetic_atom": 1.4}, {"order": "spins opposed in all of the V3–V5 pairs at 2.73 Å, none of the V1–V7 pairs at 2.78 Å, none of the V5–V9 pairs at 2.87 Å, none of the V12–V2 pairs at 2.90 Å, none of the V2–V4 pairs at 2.92 Å, none of the V4–V8 pairs at 2.94 Å, none of the V10–V11 pairs at 3.69 Å, none of the V6–V7 pairs at 3.70 Å and none of the V11–V2 pairs at 3.71 Å", "energy_meV_per_magnetic_atom": 7.0}]}, "ground_state": {"method": "r²SCAN+U", "program": "dft", "energy_above_hull_meV_per_atom": 5}, "notes_on_the_results": {"notes": ["By their coarse meshes of k-points, the list's energies can be several meV off.", "The magnetic order is undecided, since the runs disagree on how the lowest states rank. One of them has a net moment of 19.0 μB per formula unit, and the values are for another. Spins are parallel out to 2.74 Å, and opposed in all of the V1–V7 pairs at 2.76 Å and in all of the V10–V15 pairs at 2.78 Å.", "This is the lowest state found from 51 collinear starts. The list's distances and energies, per V, are from rougher runs with fewer k-points, on the structure relaxed from parallel spins. With the two compared states relaxed and with the full k-points, this state lies 10.9 meV per V below parallel spins. The order that is lowest in the list ends 0.2 meV per V above this one. The list leaves out further states, from −3.8 up.", "This order ends lower than in the list, after a relaxation that shifts atoms by up to 0.07 Å.", "The electrons with a U may settle in several states, and this is the lowest that a search found in this cell."]}}